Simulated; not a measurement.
{"formula": "Pb2Cm2O7", "space_group": "Fd-3m", "property": "band gap", "method": {"name": "HSE06, without phonons or spin–orbit coupling", "program": "dft", "known_error": "We have no test on such magnets, and in our tests on four magnetic dioxides of actinides HSE06 missed the measured gap by 0.3 eV on average."}, "notes": ["Spin–orbit coupling, which is left out, may narrow this gap.", "In our tests on 186 insulators with lead, it took 0.3 eV off the gap in the median, and up to 1.4.", "HSE06's band edges were sought on its k-mesh, at points where the ground state's bands lie at or near their edges, and where its own levels pointed to a narrower gap. So a place that symmetry doesn't fix is usually taken from those bands, and is only rough.", "HSE06 with spin–orbit coupling isn't set up here for magnets.", "Coordinates of k are in the reciprocal axes of the conventional cell.", "The remaining notes are on the crystal's structure and ground state.", "Nearly all the compounds of Cm from which the hull is built are copies of like elements' compounds, so a missing competing phase is likelier than usual.", "The ground state's two gaps alone don't show whether spin–orbit coupling has inverted the bands.", "r²SCAN can choose the wrong magnetic order, or give one to a crystal that really has none."], "values": {"band_gap_eV": 1.61, "gap_type": "indirect", "valence_top_at": "near k = (0.59, 0.59, 0)", "conduction_bottom_at": "Γ", "least_direct_gap_eV": 1.85, "least_direct_gap_at": "Γ", "band_gap_with_spin_orbit_eV": null}, "structure": {"origin_choice": 2, "cell": {"a": 10.855}, "sites": [["Pb", "16c", 0, 0, 0], ["Cm", "16d", 0.5, 0.5, 0.5], ["O", "8b", 0.375, 0.375, 0.375], ["O", "48f", 0.3431, 0.125, 0.125]], "relaxed_in": "r²SCAN", "starting_structure": "a guess, made by putting other elements into another crystal's structure, with its cell estimated from like compounds, by learned potentials and a fit to DFT's volumes"}, "ground_state": {"method": "r²SCAN", "program": "dft", "energy_above_hull_meV_per_atom": 0, "band_gap_eV": 0.51, "band_gap_with_spin_orbit_eV": 0.2, "magnetic_order": "antiferromagnetic"}, "run_times": {"this_property": ["HSE06 single point with band energies (22 atoms, 3×3×3 k-mesh, bands at 5 k-points, spin-polarised): 4.1 min on 16 vCPUs (Intel Xeon)."]}}